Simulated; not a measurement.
{"formula": "BaNi4O8", "space_group": "R-3m", "property": "electronic permittivity and Born charges", "method": {"name": "HSE06 perturbation theory, with the ions held, on the structure from r²SCAN+U (U = 2.4 eV on Ni), in its magnetic order and averaged over that order's domains", "program": "dft", "known_error": "In our tests of HSE06 on 15 magnetic insulators, beside four in which it gave no value or didn't finish, the electronic permittivity was typically 6% from the measured one, and no crystal's mean error was much over 10%, except in two compounds of Eu, whose values were 20 and 51% too high."}, "notes": ["The indices and the reflectance, at normal incidence, hold well below the gap and above the vibrations, and the polarisability is by Clausius and Mossotti's relation. A single permittivity is a mean over directions, and the single index and the reflectance follow from the mean electronic permittivity. The principal indices are listed lowest first, and the birefringence is their spread.", "Tensors have x along a and y in the plane of a and b, and a Born tensor is that of the atom at its site's listed position, with a row for each direction of the field. An element's sites are numbered in the structure's order.", "The structure's stability wasn't tested in HSE06.", "The remaining notes are on the crystal's structure and ground state.", "In our tests on oxides of divalent Mn or Ni, the gap in r²SCAN with a U was mostly too narrow, by up to 1.8 eV.", "r²SCAN+U can choose the wrong magnetic order, or give one to a crystal that really has none."], "caution": "Some of these results are doubtful; see the notes after them.", "values": {"electronic_permittivity": 5.71, "refractive_index": 2.39, "principal_refractive_indices": [1.703, 2.667, 2.667], "birefringence": 0.963, "reflectance_below_the_gap": 0.168, "electronic_polarisability_Å3_per_formula_unit": 25.9, "electronic_permittivity_tensor": [[7.11, 0, 0], [0, 7.11, 0], [0, 0, 2.9]], "born_charges_e": [{"site": "Ba", "mean": 2.79, "tensor": [[1.73, 0, 0], [0, 1.73, 0], [0, 0, 4.92]]}, {"site": "Ni1", "mean": 1.86, "tensor": [[2.51, 0, 0], [0, 2.51, 0], [0, 0, 0.56]]}, {"site": "Ni2", "mean": 3.18, "tensor": [[2.89, 0, 0], [0, 6.03, -1.1], [0, -0.33, 0.61]]}, {"site": "O1", "mean": -1.82, "tensor": [[-2.54, 0, 0], [0, -2.54, 0], [0, 0, -0.38]]}, {"site": "O2", "mean": -1.76, "tensor": [[-1.54, -0.96, -0.03], [-0.96, -2.64, 0.02], [-0.09, 0.05, -1.09]]}]}, "structure": {"cell": {"a": 5.674, "c": 19.098}, "sites": [["Ba", "3a", 0, 0, 0], ["Ni", "3b", 0, 0, 0.5], ["Ni", "9d", 0.5, 0, 0.5], ["O", "6c", 0, 0, 0.2167], ["O", "18h", 0.1565, 0.8435, 0.1151]], "relaxed_in": "r²SCAN+U (U = 2.4 eV on Ni)", "starting_structure": "a calculated one from the Materials Project"}, "ground_state": {"method": "r²SCAN+U", "program": "dft", "energy_above_hull_meV_per_atom": 48, "magnetic_order": "antiferromagnetic"}, "notes_on_the_results": {"notes": ["Where the gap without exact exchange is narrow or closed, as it is here, HSE06's electronic permittivity can be far off."]}, "run_times": {"this_property": ["HSE06 single point (26 atoms, 30 k-points, spin-polarised): 7.8 min on 16 vCPUs (AMD EPYC).", "HSE06 DFPT permittivity and Born charges with their ground state (26 atoms, 30 k-points, spin-polarised): 62 min on 32 vCPUs (AMD EPYC).", "Together these used 35 vCPU-hours."]}}